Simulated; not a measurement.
{"formula": "SmPdSn", "space_group": "Pnma", "property": "plasma frequency and Fermi velocity", "method": {"name": "r²SCAN", "program": "Our DFT code and BoltzTraP2 26.3.1", "known_error": "In our tests on 28 metals, its plasma frequencies missed the measured ones by 13% in the median and were mostly too high, most of all in the magnets Fe and FeSn, at 1.7 and 2.6 times the measured."}, "notes": ["BoltzTraP2 interpolated the bands from 2349 irreducible k-points. The sums over the Fermi surface are at 300 K, without spin–orbit coupling. The plasma frequency is Drude's, unscreened. All electrons are taken to have one mean free path λ, which isn't calculated. Correlations that make electrons heavier are left out.", "The remaining notes are on the crystal's structure and ground state.", "Sm is calculated as trivalent, with its 4f electrons held in the core, so their moment and levels are left out. Its PAW file is pslibrary's, regenerated with an added f projector that was set by agreement with VASP.", "The ground state's values with spin–orbit coupling are our DFT code's without it, plus the changes that VASP finds in r²SCAN, since our DFT code can't add it with our PAW files that hold 4f electrons in the core."], "caution": "The crystal's structure or ground state is in some doubt; see the notes after the results.", "structure": {"cell": {"a": 7.383, "b": 4.664, "c": 7.968}, "sites": [["Sm", "4c", -0.0108, 0.25, 0.2053], ["Pd", "4c", 0.2005, 0.25, 0.5838], ["Sn", "4c", 0.3077, 0.25, 0.9121]], "relaxed_in": "r²SCAN", "starting_structure": "a measured one from the Crystallography Open Database"}, "values": {"plasma_frequency_eV": 3.49, "rms_fermi_velocity_1e5_m_per_s": 4.48, "resistivity_times_mean_free_path_1e-16_ohm_m2": 19.4, "lowest_plasma_frequency_eV": 3.15, "highest_plasma_frequency_eV": 4.01, "resistivity_times_mean_free_path_along_best_axis_1e-16_ohm_m2": 14.0, "resistivity_times_mean_free_path_along_worst_axis_1e-16_ohm_m2": 26.4}, "ground_state": {"method": "r²SCAN", "program": "our DFT code", "energy_above_hull_meV_per_atom": 0, "magnetic_order_without_4f_moments": "none"}, "notes_on_the_results": {"notes": ["The plasma frequency is 4.01 eV along b, 3.23 along c and 3.15 along a, with a root mean square of 3.49. On their own k-mesh, these sums have 0.53 states per eV and atom at the Fermi level.", "The resistivity times λ is 14.0 × 10⁻¹⁶ Ω m² along b, 22.0 along a and 26.4 along c, with a harmonic mean of 19.4.", "The remaining notes are on the crystal's structure and ground state.", "Learned potentials relaxed some other structures of this formula and put them higher, and DFT didn't calculate them, so one may still be lower."]}, "run_times": {"this_property": ["Our DFT code, r²SCAN single point with band energies, 10 runs (12 atoms, 168 k-points): from 12 s (bands at 60 k-points) to 52 s (bands at 1,174 k-points) on 16 vCPUs (AMD EPYC), summing to 4.7 min.", "BoltzTraP2, band interpolation and Boltzmann transport, 5 runs (12 atoms, 6 bands): from 3 s (60 irreducible k-points) to 33 s (2,349 irreducible k-points) on 4 vCPUs (AMD EPYC), summing to 48 s.", "Together these used 78 vCPU-minutes."]}}